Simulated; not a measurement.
{"formula": "SrCuSF", "space_group": "P4/nmm", "property": "self-trapping of a carrier as a small polaron", "of": {"carrier": "electron"}, "method": {"name": "r²SCAN supercell at one k-point, searched from several distortions in PBEsol, with the carrier's self-interaction avoided by taking its energy from an orbital of the distorted, neutral cell and its forces from a run with a twentieth of it, and corrected for the cell's size", "program": "VASP 6.6.1, with our DFT code for the permittivities, and pydefect 0.10.1 for the correction", "known_error": "In 34 cases in oxides and halides, of which only three were free holes, it agreed with measurement on whether a carrier traps itself."}, "notes": ["A starting distortion around a single atom was calculated for Cu and Sr, and for no other element.", "The remaining notes are on the crystal's structure and ground state.", "r²SCAN puts Cu's and Ag's filled d levels too high, so such a compound's gap is typically 0.6 to 1.1 eV too narrow, and can close."], "values": {"trapping_energy_eV": 0.0}, "structure": {"origin_choice": 2, "cell": {"a": 3.935, "c": 8.664}, "sites": [["Sr", "2c", 0.25, 0.25, 0.3308], ["Cu", "2a", 0.75, 0.25, 0], ["S", "2c", 0.25, 0.25, 0.8396], ["F", "2b", 0.75, 0.25, 0.5]], "relaxed_in": "r²SCAN", "starting_structure": "a calculated one from the Materials Project"}, "ground_state": {"method": "r²SCAN", "program": "our DFT code", "energy_above_hull_meV_per_atom": 0, "magnetic_order": "none"}, "notes_on_the_results": {"notes": ["The supercell has 64 atoms, and its images lie 11.1 Å apart. In that cell, at one mean-value k-point, away from Γ, VASP relaxed three starting distortions with PBEsol, in which none bound the electron, and then the likeliest of them with r²SCAN. In r²SCAN, at that k-point, the undistorted cell's lowest empty orbital is 52% on S, 27% on Cu and 18% on Sr, counting only what lies within spheres about the atoms, which would miss much of it if it is s-like. The electron's level is the energy of the lowest empty orbital of the distorted, neutral cell.", "A localised electron is only metastable, and costs 0.31 eV more than a free one at the conduction-band bottom. So the trapping energy is given as 0. Its level lies 0.59 eV below that edge, and the distortion costs 0.90 eV.", "18% of its orbital is on one Cu, with 17% on another Cu and 28% in all on two S nearby. The first Cu's 4 bonds to S, of 2.41 Å, lengthen by between 0.05 and 0.35 Å.", "These energies already include pydefect's correction for the cell's small size, mostly for the ions' polarisation beyond it. It lowers the electron's energy by 0.21 eV and deepens its level by 0.44 eV, but those parts depend on the supercell, and only the totals belong to the crystal. The correction uses a high-frequency permittivity of 3.9 to 5.4 by axis, and a static permittivity of 10.9 to 13.3 by axis."]}, "run_times": {"this_property": ["Our DFT code, r²SCAN single point (8 atoms, 64 k-points): 7 s on 4 vCPUs (AMD EPYC).", "Our DFT code, r²SCAN DFPT Γ-point phonons, permittivity and Born charges with their ground state (8 atoms, 100 k-points, further k-points of its own for the field's response): 30 s on 16 vCPUs (AMD EPYC).", "pydefect, finite-size charge corrections: 4 s on 4 vCPUs (Intel Xeon)."]}}